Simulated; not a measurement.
{"formula": "Ba6AmO8", "space_group": "Fm-3m", "property": "effective masses", "method": {"name": "r²SCAN without spin–orbit coupling or phonons, as the bare bands' conductivity masses, averaged over each edge's carriers at 300 K", "program": "The DFT code and BoltzTraP2 26.3.1"}, "notes": ["The distance to the next band is the least at one k-point, among the states within 0.1 eV of the edge.", "The masses are averaged over magnetic domains.", "A density-of-states mass is that of one band with both spins which would hold as many carriers.", "The moments are held in their order, which a real crystal may have lost at 300 K. Another order, even of nearly the same energy, can halve or double a heavy mass.", "In reality an actinide's 5f bands are much changed by spin–orbit coupling and by correlation, which are left out, so the figures for any edge that is made of them are only a rough guide.", "Coordinates of k are in the reciprocal axes of the conventional cell.", "The remaining notes are on the crystal's structure and ground state.", "Nearly all the compounds of Am from which the hull is built are copies of like elements' compounds, so a missing competing phase is likelier than usual.", "A partly filled 5f shell has several states in r²SCAN, and a calculation can end in one that is up to 0.1 eV per atom above the lowest, with another gap and another ranking of the magnetic orders. In our tests against measurement, r²SCAN bound trivalent americium too weakly, by about 0.8 eV for each Am atom, and tetravalent by 0.4. So it can make americium divalent where it really isn't.", "r²SCAN puts the filled 5f levels of americium too high and the empty ones too low, so the real gap may be much wider than r²SCAN's, as it was by 1.5 to 2 eV in our tests of three dioxides.", "r²SCAN can choose the wrong magnetic order, or give one to a crystal that really has none."], "caution": "Some of these results are doubtful; see the notes after them.", "values": {"electron_mass_mₑ": 3.6, "electron_density_of_states_mass_mₑ": 4.5, "effective_density_of_conduction_states_at_300_K_per_cm3": 2.4e+20, "conduction_bottom_at": "near k = (0.53, 0.53, 0)", "distance_to_the_next_conduction_band_of_its_spin_eV": 0.06, "distance_to_the_conduction_bottom_of_the_other_spin_eV": 1.03, "hole_mass_mₑ": 3.6, "hole_density_of_states_mass_mₑ": 2.1, "effective_density_of_valence_states_at_300_K_per_cm3": 7.7e+19, "valence_top_at": "Γ", "distance_to_the_next_valence_band_of_its_spin_eV": 0.33, "distance_to_the_valence_top_of_the_other_spin_eV": 1.31}, "structure": {"cell": {"a": 10.895}, "sites": [["Ba", "24d", 0, 0.25, 0.25], ["Am", "4a", 0, 0, 0], ["O", "8c", 0.25, 0.25, 0.25], ["O", "24e", 0.2077, 0, 0]], "relaxed_in": "r²SCAN", "starting_structure": "a guess, made by putting other elements into another crystal's structure, with its cell estimated from like compounds, by learned potentials and a fit to DFT's volumes"}, "ground_state": {"method": "r²SCAN", "program": "dft", "energy_above_hull_meV_per_atom": 26, "magnetic_order": "ferromagnetic"}, "notes_on_the_results": {"notes": ["The gap of these bands, 0.85 eV, is well under HSE06's, 2.45, so their edges may be other states than the real ones, or have other shapes.", "The remaining notes are on the crystal's structure and ground state.", "The ground state's moments on americium are the spins alone, without the orbital moments that spin–orbit coupling brings. The real moments on americium, and their order, may be quite different, or they may vanish.", "A distortion to a lower symmetry strains the crystal by up to 0.7% and shifts atoms by up to 0.06 Å, which is averaged out in the structure that is given."], "on_the_method": {"known_error": "We have no test on magnets or on bands as narrow as its electrons' and holes', whose masses depend strongly on the functional, and whose real carriers often hop as small polarons."}}, "run_times": {"this_property": ["r²SCAN single point with band energies, 5 runs (15 atoms, 5×5×5 k-mesh, spin-polarised): from 15 s (bands at 27 k-points) to 1.7 min (bands at 320 k-points) on 16 vCPUs (Intel Xeon), summing to 4.9 min.", "BoltzTraP2, band interpolation and Boltzmann transport (15 atoms, 5 bands, 230 irreducible k-points): 3 s on 4 vCPUs (AMD EPYC).", "Together these used 79 vCPU-minutes."]}}